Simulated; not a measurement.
{"subject": "Diffusion of one Zn adatom on Cu(111)", "series": ["Adatoms on Cu(111), in which the adatom changes", "Zn adatoms on metals' close-packed faces, in which the substrate's metal changes"], "substrate": "The cell has Cu₆₄ and one adatom, in 10.07 × 10.07 Å at 60°, and is 21.7 Å high. It was cut from the fcc crystal (a = 3.561 Å in r²SCAN+rVV10), with close-packed rows along x, and its lowest 32 atoms are held. The clean slab was relaxed in each semilocal method, also from one random shake, which found nothing lower by over 0.02 eV. No other reconstruction was tried, whatever the real face does.", "method": {"r²SCAN+rVV10": "Plane-wave PAW in the DFT code, with a cutoff of 450 eV (the middle of a smooth one), 3 × 3 k-points centred on Γ, Gaussian smearing of 0.15 eV extrapolated to zero, and a dipole correction. Sites and saddles were run without spin, unless a test of each found a lower magnetic state. Each site and saddle is converged to 0.03 eV/Å on DFT's own forces, and each saddle's DFT curvature along its path is negative or nearly zero, unless a doubt says otherwise. Forces had an SCF tolerance of 1e-6 eV an atom, which is looser than the default. Each energy had the default, and the program's search for lower electronic states.", "PBEsol": "Converged in the same way at its own lattice constant (+0.1%), with a cutoff of 420 eV. Its points began at r²SCAN+rVV10's, and it had no search of its own for other sites or paths.", "RPBE": "Converged in the same way at its own lattice constant (+3.2%), with a cutoff of 420 eV. Its points began at r²SCAN+rVV10's, and it had no search of its own for other sites or paths.", "search": "The learned potential PET-MAD-S v1.6.0, corrected to this case's 9 r²SCAN+rVV10 points, proposed the structures. From 6 unlike places it found 2 sites and traced 1 path between sites, and 4 exchanges with one surface atom, of which DFT followed the lowest if it came within about 0.6 eV of the hops. Every energy here is DFT's, but which sites a saddle joins, and the stability of each point in other directions, rest on that corrected potential. An exchange that DFT didn't follow can still end far below the adatom's lowest site.", "left_out": "The energies have no zero-point or thermal part, and no spin–orbit coupling. The cell is neutral, and the surface has no defects but those named."}, "known_errors": ["Against 87 measured barriers on flat faces, mostly of metals, r²SCAN+rVV10's median error is 26% (0.08 eV), more often too high than too low, which misses our mark of 20%. Between cases that share an adatom or a substrate and differ by over 0.1 eV, it has the right order in 169 of 186 pairs, with a mean error of 47% of the mean difference. The measurements have errors too, and those of different laboratories sometimes differ severalfold. On the 67 that all three have, the median errors are 25% in r²SCAN+rVV10, 26% in PBEsol and 19% in RPBE.", "Against 26 measured adsorption energies of metal atoms, nearly all on metals, r²SCAN+rVV10's median error is 26% (0.53 eV; always guessing the measured median gives 15%), and it binds too strongly in 21. That misses our mark of 10%.", "A harder search from other starts, begun on another potential, was made for 24 random cases of this sort. It changed none of 31 barriers by over 0.03 eV, and 2 more had a value in only one of the searches. Rearranged structures are only met by chance, and it met one over 0.1 eV below the usual search's lowest in 1 of those cases. In one its lowest site was 1.6 eV (20%) higher.", "In 15 random cases on flat metals, two more layers with a finer k-mesh and more vacuum changed barriers by a mean of 0.01 eV (2% of their mean size) and at most 0.03 eV, and adsorption energies by a mean of 0.04 eV (1% or less of their mean size) and at most 0.14 eV. In 1 case the larger cell gave no barrier. In one more the two cells' lowest sites were unlike structures, 2.8 eV apart.", "In 11 random cases on flat metals, a wider cell changed barriers by a mean of 0.01 eV (3% of their mean size) and at most 0.07 eV, and adsorption energies by a mean of 0.04 eV (1% of their mean size) and at most 0.11 eV. In one more the two cells' lowest sites were unlike structures, 1.1 eV apart."], "meanings": "An adsorption energy is from the clean slab and the free atom, and is negative where the atom binds. A barrier for hopping is the highest saddle on the lowest route that was found from the adatom's lowest site to a copy of it, less that site's energy. A structure counts as rearranged, and not as a site, if an atom of the slab has left its place, or if the adatom lies over 2 Å below where it would touch the slab from above (by covalent radii).", "energies_eV": {"barrier for hopping, in the easiest direction": {"r²SCAN+rVV10": 0.055, "PBEsol": 0.055, "RPBE": 0.044}, "adsorption energy": {"r²SCAN+rVV10": -1.523, "PBEsol": -1.413, "RPBE": -0.73}}, "agreement_between_methods": ["The barrier for hopping spans 0.011 eV among these 3 methods, or 21% of their mean size.", "The adsorption energy spans 0.793 eV among these 3 methods, or 65% of their mean size.", "They agree on the sign of each energy that more than one of them gives."], "rates_per_second": {"about": "At 25, 100, 250 and 400 °C, for crossing one copy of that saddle from the site that its barrier counts from, by transition-state theory with no tunnelling or recrossing. Every method takes r²SCAN+rVV10's prefactors, which treat the adatom alone, on a held slab, as a quantum harmonic oscillator. The prefactors haven't been checked against measurements, and an error of 0.1 eV in a barrier changes a rate 49-fold at 25 °C and 5.6-fold at 400 °C.", "hopping, in the easiest direction": {"prefactor": "1.6e12, 1.6e12, 1.6e12, 1.6e12 (from vibrations of 2.2, 2.2 and 4.8 THz at the site, and 2.9 and 4.8 THz across the saddle)", "note": "The barrier is under 3 kT from 25 °C in r²SCAN+rVV10, PBEsol and RPBE. The motion is then no longer by separate hops, and the rate is only a scale.", "r²SCAN+rVV10": "1.9e11, 2.9e11, 4.7e11, 6.2e11", "PBEsol": "1.9e11, 2.9e11, 4.7e11, 6.2e11", "RPBE": "2.9e11, 4.0e11, 6.0e11, 7.5e11", "fastest_over_slowest": "1.5, 1.4, 1.3, 1.2"}}, "routes_in_r²SCAN+rVV10": {"barrier for hopping, in the easiest direction": "Routes of this height span the whole plane. On the corrected potential one of them has 2 moves, of 1.5 and 1.5 Å, and advances by (2.5, 0.0) Å."}, "sites_and_saddles_in_r²SCAN+rVV10": {"lowest site": {"place": "an fcc hollow (above no atom of the second layer)", "nearest_neighbours_A": "3 Cu at 2.41", "height_over_the_clean_slab's_outermost_atom_A": 1.89, "most_displaced_atom_of_the_slab": "Cu, by 0.03 Å", "adatom's_Bader_charge_e": 0.2, "adatom's_Hirshfeld_moment_muB": 0.0, "change_in_the_work_function_eV": -0.49, "atoms_around_the_adatom_A": "Zn 0.00 0.00 0.00; Cu 0.00 1.48 -1.90; Cu -1.28 -0.74 -1.90; Cu 1.28 -0.74 -1.90; Cu -2.52 1.45 -1.88; Cu 0.00 -2.91 -1.88; Cu 2.52 1.45 -1.88; Cu -1.26 0.73 -3.93; Cu 1.26 0.72 -3.93; Cu 0.00 -1.45 -3.93"}, "saddle of the hop": {"energy_over_the_lowest_site_eV": 0.055, "place": "a bridge", "nearest_neighbours_A": "2 Cu at 2.35, 1 Cu at 2.82", "height_over_the_clean_slab's_outermost_atom_A": 1.89, "most_displaced_atom_of_the_slab": "Cu, by 0.08 Å", "adatom's_Bader_charge_e": 0.2, "adatom's_Hirshfeld_moment_muB": 0.0, "change_in_the_work_function_eV": -0.49, "adatom's_rough_share_of_the_motion_along_the_path": 0.98, "atoms_around_the_adatom_A": "Zn 0.00 0.00 0.00; Cu -0.67 1.14 -1.95; Cu 0.65 -1.15 -1.95; Cu 1.85 1.07 -1.84; Cu -1.87 -1.08 -1.85; Cu 0.62 3.28 -1.90; Cu 3.15 -1.11 -1.90; Cu -0.65 -3.29 -1.89; Cu -3.18 1.09 -1.89; Cu 0.61 0.35 -3.94"}, "other site 1": {"energy_over_the_lowest_site_eV": 0.011, "place": "an hcp hollow (above an atom of the second layer)", "nearest_neighbours_A": "3 Cu at 2.42", "height_over_the_clean_slab's_outermost_atom_A": 1.9, "most_displaced_atom_of_the_slab": "Cu, by 0.03 Å", "adatom's_Bader_charge_e": 0.2, "adatom's_Hirshfeld_moment_muB": 0.0, "change_in_the_work_function_eV": -0.49, "atoms_around_the_adatom_A": "Zn 0.00 0.00 0.00; Cu -1.28 0.74 -1.91; Cu 0.00 -1.49 -1.91; Cu 1.29 0.74 -1.91; Cu -2.52 -1.46 -1.89; Cu 0.00 2.91 -1.89; Cu 2.52 -1.46 -1.89; Cu 0.00 0.00 -3.95"}}, "clean_surface": {"work_function_eV": {"r²SCAN+rVV10": 4.93, "PBEsol": 4.93, "RPBE": 4.6}, "top_layer's_d_band_centre_from_the_Fermi_level_eV": {"r²SCAN+rVV10": {"Cu": -2.63}}}, "free_atom": {"moment_muB": {"r²SCAN+rVV10": 0.0, "PBEsol": 0.0, "RPBE": 0.0}}, "run_times": ["r²SCAN+rVV10 relaxation of a bulk metal in the DFT code (1 atoms): 8 s on 8 vCPUs (AMD EPYC).", "r²SCAN+rVV10 relaxation of a clean slab (64 atoms): 268 s on 16 vCPUs (AMD EPYC).", "search for sites and paths on the learned potential PET-MAD-S v1.6.0 (65 atoms): 236 s on 8 vCPUs (AMD EPYC).", "r²SCAN+rVV10 single points that steer the search in the DFT code, 2 runs (65 atoms): 33 to 339 s each on 16 vCPUs (AMD EPYC, Intel Xeon).", "search for sites and paths on the learned potential PET-MAD-S v1.6.0, corrected to the DFT points so far, 2 runs (65 atoms): 161 to 483 s each on 8 vCPUs (AMD EPYC).", "r²SCAN+rVV10 points that settle a minimum, and its search for lower states, in the DFT code, 2 runs (65 atoms): 700 to 1,508 s each on 16 vCPUs (Intel Xeon).", "r²SCAN+rVV10 points that settle a saddle, and its search for lower states, in the DFT code (65 atoms): 829 s on 16 vCPUs (Intel Xeon).", "r²SCAN+rVV10 single point of a clean slab, with the search for lower states, in the DFT code (64 atoms): 239 s on 16 vCPUs (AMD EPYC).", "r²SCAN+rVV10 states of a free atom in the DFT code (1 atoms): 23 s on 8 vCPUs (AMD EPYC).", "r²SCAN+rVV10 single points for the adatom's vibrations in the DFT code, 2 runs (65 atoms): 273 to 276 s each on 16 vCPUs (AMD EPYC 9755).", "PBEsol relaxation of a bulk metal in the DFT code (1 atoms): 7 s on 8 vCPUs (AMD EPYC).", "PBEsol relaxation of a clean slab, 2 runs (64 atoms): 11 to 136 s each on 16 vCPUs (AMD EPYC).", "PBEsol single point of a clean slab, with the search for lower states, in the DFT code (64 atoms): 141 s on 16 vCPUs (AMD EPYC).", "PBEsol states of a free atom in the DFT code (1 atoms): 11 s on 8 vCPUs (AMD EPYC).", "PBEsol points that settle a minimum, and its search for lower states, in the DFT code, 2 runs (65 atoms): 181 to 208 s each on 16 vCPUs (Intel Xeon).", "PBEsol points that settle a saddle, and its search for lower states, in the DFT code (65 atoms): 316 s on 16 vCPUs (Intel Xeon).", "RPBE relaxation of a bulk metal in the DFT code (1 atoms): 6 s on 8 vCPUs (AMD EPYC).", "RPBE relaxation of a clean slab, 2 runs (64 atoms): 14 to 157 s each on 16 vCPUs (AMD EPYC).", "RPBE single point of a clean slab, with the search for lower states, in the DFT code (64 atoms): 157 s on 16 vCPUs (AMD EPYC).", "RPBE states of a free atom in the DFT code (1 atoms): 7 s on 8 vCPUs (AMD EPYC).", "RPBE points that settle a minimum, and its search for lower states, in the DFT code, 2 runs (65 atoms): 297 to 583 s each on 16 vCPUs (Intel Xeon).", "RPBE points that settle a saddle, and its search for lower states, in the DFT code (65 atoms): 638 s on 16 vCPUs (Intel Xeon)."]}